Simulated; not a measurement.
{"formula": "Mg2BrCl3", "space_group": "R-3m", "property": "point defect", "of": {"defect": "Li on Mg's site", "site": ["Mg", "3a", 0, 0, 0]}, "method": {"name": "r²SCAN+rVV10 supercell at one k-point, searched from several starting structures in PBEsol, corrected for its size, and set against HSE06's band edges", "program": "VASP 6.6.1, with our DFT code for the band edges and the permittivity, and pydefect 0.10.1 for the correction", "known_error": "Twenty-four acceptors' levels were 0.26 eV from measured ones on average, and mostly too deep, and localised holes were up to 0.8 eV too deep; formation energies were 0.5 eV off for Schottky and Frenkel pairs, nearly all in halides, and a like calculation of neutral oxygen vacancies was 0.8 eV off."}, "notes": ["The remaining notes are on the crystal's structure and ground state.", "The gap of a halide in r²SCAN+rVV10 is typically 25 to 35% too narrow, by our tests."], "caution": "Some of these results are doubtful; see the notes after them.", "values": {"host_band_gap_eV": 6.52, "stable_charges": [0, -1], "further_charges_may_be_stable": true, "transition_levels": [{"charges": "0/-1", "above_valence_band_eV": 1.52, "below_conduction_band_eV": 5.0, "kind": "hole localised at the defect"}], "formation_energy_with_fermi_level_at_valence_band_top_eV": {"0": 2.04, "-1": 3.55}, "formation_energy_with_fermi_level_in_mid_gap_eV": 0.29, "growth_for_these_energies": {"favours_the_defect": "most", "chemical_potentials_from_elements_at_0_K_eV": {"Li": -2.4, "Mg": -2.97}, "in_equilibrium_with": ["Br₂ gas at 1000 K and 1 bar", "solid MgBr₂ from the Materials Project", "solid Li₂MgBr₄ from the Materials Project"]}, "unpaired_electrons": {"0": 1, "-1": 0}, "capture_of_a_carrier": {"charge_before": 0, "captures": "electron", "zero_phonon_line_eV": 5.0, "relaxation_energy_eV": 1.58, "mean_phonon_energy_meV": 32, "huang_rhys_factor": 49.8, "classical_barrier_to_nonradiative_capture_eV": 1.85, "emission_peak_if_radiative_eV": 3.42, "emission_width_at_300_K_eV": 0.71}}, "structure": {"cell": {"a": 7.346, "c": 18.01}, "sites": [["Mg", "3a", 0, 0, 0], ["Mg", "9e", 0.5, 0, 0], ["Br", "6c", 0, 0, 0.2459], ["Cl", "18h", 0.1657, 0.8343, 0.5921]], "relaxed_in": "r²SCAN+rVV10", "starting_structure": "a calculated one from the Alexandria database"}, "ground_state": {"method": "r²SCAN+rVV10", "program": "our DFT code", "energy_above_hull_meV_per_atom": 5, "magnetic_order": "none"}, "notes_on_the_results": {"notes": ["Charges from +1 to −1 were calculated, in a supercell of 48 atoms whose images lie 10.4 Å apart. There, at one mean-value k-point, away from Γ, VASP relaxed ten defect structures with PBEsol, and then, with r²SCAN+rVV10, the best at each charge that the defect held. A relaxation stops, often at its first step in the second functional, once it is predicted to gain under 4 meV more in the first or 8 meV in the second, and that gain is counted. One that runs out of steps may have up to 50 meV left. The size correction (after Kumagai and Oba) uses a static permittivity of 3.5 to 6.3 by axis. Of two sites it is on the one that is lowest at a charge of −1, by 0.02 eV in PBEsol. Its other charges were started only there, and on another site its levels may differ.", "Aligned by the mean electrostatic potential, HSE06's valence-band top lies 0.54 eV below r²SCAN+rVV10's, and its conduction-band bottom 0.04 eV above r²SCAN+rVV10's, whose gap is 5.94 eV with the supercell's settings. Unless it is said below, a deep level stays put while those edges move, so its depth changes by that edge's shift.", "At the level (0/−1) the hole is localised on a pair of Cl that were 3.49 Å apart. Its energy is taken from the orbital that it empties, in the distorted cell with that orbital filled, since r²SCAN would spread it out, and moves with the valence-band top from r²SCAN to HSE06. It isn't known whether the defect can turn positive, since no starting structure put a second hole into the first one's distortion.", "At a charge of −1, it has 6 Cl at 2.57 to 2.61 Å, where Mg had 6 Cl at 2.52 Å. At a charge of 0 the defect has the localised hole. It is shared by two Cl, which close from 3.49 to 2.76 Å and hold 49% of its orbital each.", "These energies put the crystal 5 meV per atom above its competing phases of other formulas, which is within the functional's error, so it is taken as level with them, which narrows the chemical potentials' range or fixes them.", "At a charge of 0 the defect can capture an electron from the conduction-band bottom, which frees 5.00 eV. The atoms then move, by 4.6 amu^½ Å in mass-weighted distance, and give 1.58 eV to phonons, so the emission peaks at 3.42 eV. Of that relaxation, 0.31 eV is the correction for the cell's size, mostly for the ions' polarisation beyond it. The motion and its forces are only those within the cell. By the forces that set off that motion, the phonons' mean energy is 32 meV, and so the Huang–Rhys factor is 50. That makes the band 0.53 eV wide at half its height in the cold, and 0.71 eV at 300 K. The two states' parabolas cross 1.8 eV up, which is the classical barrier to capture without light. Any error in HSE06's gap passes into these energies. Stiff modes rule the phonons' mean energy, so the Huang–Rhys factor is a lower bound. In our tests in GaN, this method's emission peaks were 0.15 to 0.9 eV too low.", "By this method a hole also traps itself in the perfect crystal, by 0.65 eV, so no more than the rest of its depth binds it to the defect.", "Br₂ and Cl₂ are taken as no richer than at 1000 K and 1 bar, and all else is at 0 K. With the Fermi level less than 2.97 eV below the conduction-band bottom its energy is below zero, so it would form until it had pushed the Fermi level back.", "Only the nearest neighbours are listed, so longer bonds may be left out. HSE06 often makes so wide a gap too narrow, by a few tenths of an eV or, in the widest, by over 2 eV, so levels may lie further from one edge or both than is given, and one just inside the true gap may be missed. The edges' error also passes into the formation energies of charged states, and of those with a shallow or localised carrier."]}, "run_times": {"this_property": ["Our DFT code, r²SCAN single point, 2 runs (12 atoms): 6 s (3×3×3 k-mesh) and 7 s (5×5×5 k-mesh) on 4 vCPUs.", "Our DFT code, r²SCAN single point with band energies, 3 runs (12 atoms): from 6 s (3×3×3 k-mesh, bands at 3 k-points) to 8 s (4×4×4 k-mesh, bands at 4 k-points) on 4 vCPUs, summing to 22 s.", "Our DFT code, HSE06 single point (12 atoms, 25 k-points): 17 s on 16 vCPUs (Intel Xeon).", "Our DFT code, r²SCAN DFPT Γ-point phonons, permittivity and Born charges with their ground state (12 atoms, 3×3×3 k-mesh, further k-points of its own for the field's response): 21 s on 16 vCPUs (Intel Xeon).", "pydefect, finite-size charge corrections, 15 runs: 2 to 3 s each on 4 vCPUs, summing to 32 s.", "Its runs, timed or not, include those on the perfect crystal, and any on an element, but not those behind its hull of competing phases."]}}